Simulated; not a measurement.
{"formula": "Li2In2SiSe6", "space_group": "Cc", "property": "point defect", "of": {"defect": "Li vacancy", "site": ["Li", "4a", 0, 0.1016, 0]}, "method": {"name": "r²SCAN+rVV10 supercell at one k-point, searched from several starting structures in PBEsol, corrected for its size, and set against HSE06's band edges", "program": "VASP 6.6.1, with our DFT code for the band edges and the permittivity, and pydefect 0.10.1 for the correction", "known_error": "This sort of defect wasn't checked systematically, but donors' levels deeper than 0.1 eV were 0.4 eV from measured ones on average, and anion vacancies' 0.6 eV, and localised holes were up to 0.8 eV too deep; formation energies were 0.5 eV off for Schottky and Frenkel pairs, nearly all in halides, and a like calculation of neutral oxygen vacancies was 0.8 eV off."}, "notes": ["The remaining notes are on the crystal's structure and ground state.", "The gap in r²SCAN+rVV10 is typically 20 to 30% too narrow, by our tests."], "caution": "Some of these results are doubtful; see the notes after them.", "structure": {"cell": {"a": 12.67, "b": 7.368, "c": 12.614, "beta": 109.92}, "sites": [["Li", "4a", 0, 0.1016, 0], ["Li", "4a", 0.2102, 0.3007, 0.6654], ["In", "4a", 0.0222, 0.4035, 0.3127], ["In", "4a", 0.3441, 0.0674, 0.0095], ["Si", "4a", 0.2749, 0.2328, 0.2516], ["Se", "4a", 0.0178, 0.2544, 0.4978], ["Se", "4a", 0.1979, 0.2638, 0.0627], ["Se", "4a", 0.2044, 0.0191, 0.8029], ["Se", "4a", 0.2305, 0.4795, 0.335], ["Se", "4a", 0.3959, 0.2364, 0.6222], ["Se", "4a", 0.4635, 0.2485, 0.3021]], "relaxed_in": "r²SCAN+rVV10", "starting_structure": "a measured one from the Crystallography Open Database"}, "values": {"host_band_gap_eV": 2.46, "stable_charges": [0, -1], "further_charges_may_be_stable": true, "transition_levels": [{"charges": "0/-1", "above_valence_band_eV": 0.61, "below_conduction_band_eV": 1.85, "kind": "hole localised at the defect"}], "formation_energy_with_fermi_level_at_valence_band_top_eV": {"0": 0.94, "-1": 1.55}, "formation_energy_with_fermi_level_in_mid_gap_eV": 0.32, "growth_for_these_energies": {"favours_the_defect": "most", "chemical_potentials_from_elements_at_0_K_eV": {"Li": -2.48}, "in_equilibrium_with": ["elemental Se", "solid SiSe₂ (structure by analogy)", "solid LiIn₅Se₈ from Alexandria"]}, "opposite_growth": {"chemical_potentials_from_elements_at_0_K_eV": {"Li": -1.8}, "in_equilibrium_with": ["solid LiInSe₂ from the Materials Project", "solid LiSiSe₂ (structure by analogy)"], "adds_to_formation_energy_eV": 0.67}, "unpaired_electrons": {"0": 1, "-1": 0}, "capture_of_a_carrier": {"charge_before": 0, "captures": "electron", "zero_phonon_line_eV": 1.85, "relaxation_energy_eV": 0.82, "mean_phonon_energy_meV": 19, "huang_rhys_factor": 43.5, "classical_barrier_to_nonradiative_capture_eV": 0.32, "emission_peak_if_radiative_eV": 1.02, "emission_width_at_300_K_eV": 0.5}}, "ground_state": {"method": "r²SCAN+rVV10", "program": "our DFT code", "energy_above_hull_meV_per_atom": 0, "magnetic_order": "none"}, "notes_on_the_results": {"notes": ["Charges from +1 to −1 were calculated, in a supercell of 66 atoms whose images lie 12.6 Å apart. There, at one mean-value k-point, away from Γ, VASP relaxed eight defect structures with PBEsol, and then, with r²SCAN+rVV10, the best at each charge that the defect held. A relaxation stops, often at its first step in the second functional, once it is predicted to gain under 4 meV more in the first or 8 meV in the second, and that gain is counted. One that runs out of steps may have up to 50 meV left. The size correction (after Kumagai and Oba) uses a static permittivity of 8.8 to 10.7 by axis. Of two sites it is on the one that is lowest at a charge of −1, by 0.04 eV in PBEsol. Its other charges were started only there, and on another site its levels may differ.", "Aligned by the mean electrostatic potential, HSE06's valence-band top lies 0.32 eV below r²SCAN+rVV10's, and its conduction-band bottom 0.20 eV above r²SCAN+rVV10's, whose gap is 1.94 eV with the supercell's settings. Unless it is said below, a deep level stays put while those edges move, so its depth changes by that edge's shift.", "At the level (0/−1) the hole is localised on a pair of Se that were 4.27 Å apart. Its energy is taken from the orbital that it empties, in the distorted cell with that orbital filled, since r²SCAN would spread it out, and moves with the valence-band top from r²SCAN to HSE06. It isn't known whether the defect can turn positive, since no starting structure put a second hole into the first one's distortion.", "At a charge of −1, its 4 nearest Se (at first 2.63 Å away) move about 0.05 Å inwards. At a charge of 0 the defect has the localised hole. It is shared by two Se, which close from 4.27 to 3.37 Å and hold 48% and 36% of its orbital.", "At a charge of 0 the defect can capture an electron from the conduction-band bottom, which frees 1.85 eV. The atoms then move, by 7.9 amu^½ Å in mass-weighted distance, and give 0.82 eV to phonons, so the emission peaks at 1.02 eV. Of that relaxation, 0.12 eV is the correction for the cell's size, mostly for the ions' polarisation beyond it. The motion and its forces are only those within the cell. By the forces that set off that motion, the phonons' mean energy is 19 meV, and so the Huang–Rhys factor is 44. That makes the band 0.29 eV wide at half its height in the cold, and 0.50 eV at 300 K. The two states' parabolas cross 0.32 eV up, which is the classical barrier to capture without light. Any error in HSE06's gap passes into these energies. Stiff modes rule the phonons' mean energy, so the Huang–Rhys factor is a lower bound. In our tests in GaN, this method's emission peaks were 0.15 to 0.9 eV too low.", "With the Fermi level at the valence-band top, In on Li's site and a distant vacancy of In together cost 1.3 eV less, so there this vacancy may turn into such a pair.", "With the Fermi level less than 0.91 eV below the conduction-band bottom its energy is below zero, so it would form until it had pushed the Fermi level back.", "HSE06 often makes so wide a gap too narrow, by a few tenths of an eV or, in the widest, by over 2 eV, so levels may lie further from one edge or both than is given, and one just inside the true gap may be missed. The edges' error also passes into the formation energies of charged states, and of those with a shallow or localised carrier."]}, "run_times": {"this_property": ["Our DFT code, r²SCAN single point (22 atoms, 24 k-points): 23 s on 4 vCPUs (AMD EPYC).", "Our DFT code, r²SCAN single point (22 atoms, 75 k-points): 15 s on 16 vCPUs (AMD EPYC).", "Our DFT code, r²SCAN single point with band energies (22 atoms, 24 k-points, bands at 54 k-points): 36 s on 16 vCPUs (Intel Xeon).", "Our DFT code, r²SCAN single point with band energies (22 atoms, 24 k-points, bands at 5 k-points): 22 s on 4 vCPUs (AMD EPYC).", "Our DFT code, HSE06 single point (22 atoms, 24 k-points): 2.8 min on 32 vCPUs (Intel Xeon).", "Our DFT code, r²SCAN single point with band energies (22 atoms, 32 k-points, bands at 4 k-points): 57 s on 4 vCPUs (Intel Xeon).", "Our DFT code, r²SCAN DFPT Γ-point phonons, permittivity and Born charges with their ground state (22 atoms, 30 k-points, further k-points of its own for the field's response): 7.0 min on 16 vCPUs (Intel Xeon).", "pydefect, finite-size charge corrections, 18 runs: 2 to 4 s each on 4 vCPUs, summing to 42 s.", "Its runs, timed or not, include those on the perfect crystal, and any on an element, but not those behind its hull of competing phases."]}}